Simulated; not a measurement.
{"formula": "Fe3NiRh4", "space_group": "Pmmm", "property": "magnetocrystalline anisotropy and orbital moments", "method": {"name": "r²SCAN with spin–orbit coupling, in the projected form, by second variation, summed by tetrahedra", "program": "dft", "known_error": "On 20 ferromagnetic metals in our tests, given their measured structures and orders, it had the measured easy direction for 16 and the anisotropy constant within a factor of two for 10, but another order can reverse its sign. r²SCAN has no unique form for spins that can tilt. On 60 random magnets with small cells, in the DFT code but with smearing, older PAW data and coarser k-meshes, the spin–orbit part in its multicollinear form, which we trust less, differed from the projected form's by a median of 21%, and had the other sign for 6. In the projected form, second variation came within 10% of self-consistent runs for 56 of the 58 of those that had both."}, "notes": ["These values belong to the calculated collinear order, which may well not be the real one, and another order would have others.", "The anisotropy field is 2K/M, the magnetic hardness is √(K/μ₀M²), and the bound on the energy product is for a coercivity as large as that field.", "The anisotropy is for 0 K, and includes the dipolar energy. We haven't tested the orbital moments against measurements.", "An element's sites are numbered as they come in the structure.", "The remaining notes are on the crystal's structure and ground state.", "r²SCAN puts the magnetic metals Cr, Fe and Co too low in energy beside many of their compounds, so one that has been made can seem unstable, most of all where that element is among its competing phases.", "r²SCAN can give a metal moments that are too large, or that the real one lacks, and can choose the wrong order."], "caution": "The crystal's structure or ground state is in some doubt; see the notes after the results.", "structure": {"cell": {"a": 3.013, "b": 4.191, "c": 8.358}, "sites": [["Fe", "1a", 0, 0, 0], ["Fe", "2r", 0, 0.5, 0.2571], ["Ni", "1c", 0, 0, 0.5], ["Rh", "1f", 0.5, 0.5, 0], ["Rh", "1h", 0.5, 0.5, 0.5], ["Rh", "2s", 0.5, 0, 0.2478]], "relaxed_in": "r²SCAN", "starting_structure": "a calculated one from the Alexandria database"}, "values": {"anisotropy_constant_MJ_per_m3": 0.18, "anisotropy_energy_meV_per_magnetic_atom": 0.029, "easy_axis": "c", "hard_axis": "a", "direction_is_clear_of_the_k_point_error": true, "anisotropy_field_T": 0.27, "magnetic_hardness_parameter": 0.28, "bound_on_the_energy_product_kJ_per_m3": 296, "spin_magnetisation_T": 1.67, "orbital_moments_μB": {"spins along c": {"Fe1": 0.061, "Fe2": 0.063, "Ni": 0.079, "Rh1": 0.068, "Rh2": 0.056, "Rh3": 0.068}, "spins along b": {"Fe1": 0.062, "Fe2": 0.061, "Ni": 0.098, "Rh1": 0.069, "Rh2": 0.071, "Rh3": 0.06}}}, "ground_state": {"method": "r²SCAN", "program": "dft", "energy_above_hull_meV_per_atom": 11, "magnetic_order": "ferromagnetic"}, "notes_on_the_results": {"notes": ["Spin–orbit coupling is added to the collinear state by second variation. In r²SCAN the spin moments within atomic spheres are Fe1 3.44, Fe2 3.44, Ni 1.03, Rh1 1.11, Rh2 1.03, Rh3 1.06 μB. The magnetic atoms are taken to be those of Fe1, Fe2 and Ni.", "The easiest direction is c. Spins along b cost 0.0290 meV per magnetic atom more, and along a, the hardest, 0.0820. The barrier between the first two is K = 0.176 MJ/m³, to within about 0.038 from the k-points and how they are summed.", "In meV per magnetic atom, the energy along b less that along c is made of +0.045 from spin–orbit coupling in second variation with smearing, −0.012 from removing the smearing and −0.003 from the dipolar fields between the atoms (without a sample's shape). Half the change in each element's spin–orbit energy is Fe −0.008, Ni +0.004, Rh +0.051. That splits what two elements cause together equally between them, and would add up to the first part if second order were exact.", "Orbital moments are means over a site's atoms, projected on orthogonalised (Löwdin) atomic orbitals, in second variation, and positive where parallel to the atom's spin.", "The dipolar part is summed over the spin density of the run without spin–orbit coupling. It leaves out each atom's field on itself, taking an atom to be all the points that lie nearest to it. With touching spheres as the atoms, it would be −0.0033 meV per magnetic atom, in place of −0.0032.", "In its projected form, r²SCAN sees the spin density only along the direction that is being tested, so a tilt of the spins away from that direction has no exchange field.", "The finest k-mesh has 3,920 points. The directions' energies are summed on it by tetrahedra, which have no smearing but converge more slowly with the k-mesh. The density, the spin and orbital moments and the elements' shares have a Gaussian smearing of 0.1 eV. The PAW data and the cutoff, of 561 eV, are the defaults of the DFT code.", "The remaining notes are on the crystal's structure and ground state.", "The ground state leaves out spin–orbit coupling, which is strong on Rh, and can change or remove the moments, and with them the order and any gap."]}, "run_times": {"this_property": ["r²SCAN single point (8 atoms, 490 k-points, spin-polarised): 92 s on 4 vCPUs (Intel Xeon).", "NumPy and SciPy, dipolar sum over the spin density: 5 s on 4 vCPUs (Intel Xeon).", "r²SCAN single point with force-theorem magnetic anisotropy, continued from the converged state (8 atoms, 490 k-points, 3,920-point k-mesh for the non-self-consistent bands, spin-polarised): 9.9 min on 4 vCPUs (Intel Xeon).", "Together these used 46 vCPU-minutes."]}}